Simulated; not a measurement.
{"formula": "Na14Cd2O9", "space_group": "P-3", "property": "point defect", "of": {"defect": "interstitial O"}, "method": {"name": "r²SCAN supercell at one k-point, searched from several starting structures in PBEsol, corrected for its size, and set against HSE06's band edges", "program": "VASP 6.6.1, with our DFT code for the band edges and the permittivity, and pydefect 0.10.1 for the correction"}, "notes": ["Charges from +2 to −2 were calculated, in a supercell of 75 atoms whose images lie 11.5 Å apart. There, at one mean-value k-point, away from Γ, VASP relaxed 20 defect structures with PBEsol, and then, with r²SCAN, the best at each charge that the defect held. A relaxation stops, often at its first step in the second functional, once it is predicted to gain under 4 meV more in the first or 8 meV in the second, and that gain is counted. One that runs out of steps may have up to 50 meV left. The size correction (after Kumagai and Oba) uses a static permittivity of 6.6 to 7.7 by axis.", "O₂ is taken as no richer than at 1000 K and 1 bar, and all else is at 0 K.", "The remaining notes are on the crystal's structure and ground state.", "The gap of an oxide of Zn, Cd, In or tetravalent Sn in r²SCAN is often half the real one."], "values": {"host_band_gap_eV": 2.89, "stable_charges": [1, 0, -1], "transition_levels": [{"charges": "+1/0", "above_valence_band_eV": 0.59, "below_conduction_band_eV": 2.29}, {"charges": "0/-1", "above_valence_band_eV": 2.75, "below_conduction_band_eV": 0.14}], "formation_energy_with_fermi_level_at_valence_band_top_eV": {"+1": 0.22, "0": 0.81, "-1": 3.56, "-2": 6.49}, "formation_energy_with_fermi_level_in_mid_gap_eV": 0.81, "growth_for_these_energies": {"favours_the_defect": "most", "chemical_potentials_from_elements_at_0_K_eV": {"O": -1.1}, "in_equilibrium_with": ["O₂ gas at 1000 K and 1 bar"]}, "opposite_growth": {"chemical_potentials_from_elements_at_0_K_eV": {"O": -2.86}, "in_equilibrium_with": ["elemental Cd", "solid Na₂O from the Materials Project", "solid Na₆CdO₄ from Alexandria"], "adds_to_formation_energy_eV": 1.76}, "unpaired_electrons": {"+1": 1, "0": 0, "-1": 1}, "capture_of_a_carrier": {"charge_before": 1, "captures": "electron", "zero_phonon_line_eV": 2.3, "relaxation_energy_eV": 0.49, "mean_phonon_energy_meV": 76, "huang_rhys_factor": 6.5, "classical_barrier_to_nonradiative_capture_eV": 1.65, "emission_peak_if_radiative_eV": 1.8, "emission_width_at_300_K_eV": 0.48}}, "structure": {"cell": {"a": 6.728, "c": 9.374}, "sites": [["Na", "2c", 0, 0, 0.2539], ["Na", "6g", 0.0411, 0.3583, 0.0922], ["Na", "6g", 0.0609, 0.6867, 0.4094], ["Cd", "2d", "1/3", "2/3", 0.7403], ["O", "1a", 0, 0, 0], ["O", "2d", "1/3", "2/3", 0.9753], ["O", "6g", 0.0388, 0.6947, 0.6598]], "relaxed_in": "r²SCAN", "starting_structure": "a calculated one from the Materials Project"}, "ground_state": {"method": "r²SCAN", "program": "our DFT code", "energy_above_hull_meV_per_atom": 2, "magnetic_order": "none"}, "notes_on_the_results": {"notes": ["Aligned by the mean electrostatic potential, HSE06's valence-band top lies 0.69 eV below r²SCAN's, and its conduction-band bottom 0.19 eV above r²SCAN's, whose gap is 2.00 eV with the supercell's settings. Unless it is said below, a deep level stays put while those edges move, so its depth changes by that edge's shift.", "At a charge of −1, with one unpaired electron and 92% of the atoms' spin on two O, it has 6 Na at 2.21 to 2.38 Å and 1 O at 2.45 Å. At a charge of 0, it has 1 O at 1.51 Å, and one O atom has moved 0.8 Å away from it. At a charge of +1, with one unpaired electron and 43% of the atoms' spin on two O, it has 1 O at 1.45 Å, and one O atom has moved 0.7 Å away from it.", "These energies put the crystal 2 meV per atom above its competing phases of other formulas, which is within the functional's error, so it is taken as level with them, which narrows the chemical potentials' range or fixes them. From its element at 0 K, whatever else that would form, it costs 1.10 eV less.", "At a charge of +1 the defect can capture an electron from the conduction-band bottom, which frees 2.30 eV. The atoms then move, by 1.2 amu^½ Å in mass-weighted distance, and give 0.49 eV to phonons, so the emission peaks at 1.80 eV. Of that relaxation, 0.30 eV is the correction for the cell's size, mostly for the ions' polarisation beyond it. The motion and its forces are only those within the cell. By the forces that set off that motion, the phonons' mean energy is 76 meV, and so the Huang–Rhys factor is 6.5. That makes the band 0.45 eV wide at half its height in the cold, and 0.48 eV at 300 K. The two states' parabolas cross 1.6 eV up, which is the classical barrier to capture without light. Any error in HSE06's gap passes into these energies. Stiff modes rule the phonons' mean energy, so the Huang–Rhys factor is a lower bound. In our tests in GaN, this method's emission peaks were 0.15 to 0.9 eV too low.", "At a charge of −2, where it isn't stable, the last carriers may be the band's own, which only so small a cell holds near the defect. The level (+1/0) lies inside r²SCAN's own valence band, and would leave the gap if it moved with that edge to HSE06's. The level (0/−1) lies inside r²SCAN's own conduction band, and would leave the gap if it moved with that edge to HSE06's. By this method, the last hole at a charge of +1 is bound hardly more deeply, if at all, than one that traps itself in the perfect crystal, which gains 0.66 eV with its self-interaction avoided. So it may belong or pass to the host, and that charge may not be stable. Each charge's spin was chosen at a k-point that splits degenerate levels, and in PBEsol unless another came close there, so a higher one may be the true one. Only its likeliest places were calculated, so a lower one may have been missed. Only the nearest neighbours are listed, so longer bonds may be left out. HSE06 often makes so wide a gap too narrow, by a few tenths of an eV or, in the widest, by over 2 eV, so levels may lie further from one edge or both than is given, and one just inside the true gap may be missed. The edges' error also passes into the formation energies of charged states, and of those with a shallow or localised carrier."], "on_the_method": {"known_error": "This sort of defect wasn't checked systematically, but donors' levels deeper than 0.1 eV were 0.4 eV from measured ones on average, and anion vacancies' 0.6 eV; formation energies were 0.5 eV off for Schottky and Frenkel pairs, nearly all in halides, and a like calculation of neutral oxygen vacancies was 0.8 eV off."}}, "run_times": {"this_property": ["Our DFT code, r²SCAN single point (25 atoms, 24 k-points): 13 s on 4 vCPUs (AMD EPYC).", "Our DFT code, HSE06 single point (25 atoms, 24 k-points): 55 s on 16 vCPUs (AMD EPYC).", "Our DFT code, r²SCAN single point with band energies (25 atoms, 48 k-points, bands at 4 k-points): 16 s on 4 vCPUs (AMD EPYC).", "Our DFT code, r²SCAN DFPT Γ-point phonons, permittivity and Born charges with their ground state (25 atoms, 48 k-points, further k-points of its own for the field's response): 73 s on 16 vCPUs (AMD EPYC).", "pydefect, finite-size charge corrections, 18 runs: 2 to 3 s each on 4 vCPUs (AMD EPYC), summing to 44 s.", "Its runs, timed or not, include those on the perfect crystal, and any on an element, but not those behind its hull of competing phases."]}}